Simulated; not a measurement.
{"formula": "CaCo2O4", "space_group": "Pnma", "property": "point defect", "of": {"defect": "Li on Ca's site"}, "method": {"name": "r²SCAN supercell at one k-point, searched from several starting structures in PBEsol, corrected for its size, and set against HSE06's band edges", "program": "VASP 6.6.1, with our DFT code for the band edges and the permittivity, and pydefect 0.10.1 for the correction", "known_error": "Twenty-four acceptors' levels were 0.26 eV from measured ones on average, and mostly too deep; formation energies were 0.5 eV off for Schottky and Frenkel pairs, nearly all in halides, and a like calculation of neutral oxygen vacancies was 0.8 eV off."}, "notes": ["Charges from +1 to −1 were calculated, in a supercell of 112 atoms whose images lie 10.5 Å apart. There, at one mean-value k-point, away from Γ, VASP relaxed nine defect structures with PBEsol, and then, with r²SCAN, the best at each charge that the defect held. A relaxation stops, often at its first step in the second functional, once it is predicted to gain under 4 meV more in the first or 8 meV in the second, and that gain is counted. One that runs out of steps may have up to 50 meV left. The size correction (after Kumagai and Oba) uses a static permittivity of 11.4 to 11.6 by axis.", "Only the nearest neighbours are listed, so longer bonds may be left out. The host's Co may turn high-spin beside a defect, which wasn't sought, so lower states may have been missed. HSE06 may make the gap of a non-magnetic compound of Co far too wide, as it does pyrite's by over 1 eV, so levels may lie nearer one edge or both than is given. The edges' error also passes into the formation energies of charged states, and of those with a shallow or localised carrier.", "The remaining notes are on the crystal's structure and ground state.", "A real form can lie above another if it is made at high pressure or temperature. DFT can also misrank two forms, as r²SCAN puts rutile above anatase, and hcp Co above bcc.", "The gap in r²SCAN is typically 20 to 30% too narrow, by our tests."], "caution": "Some of these results are doubtful; see the notes after them.", "structure": {"cell": {"a": 8.763, "b": 2.899, "c": 10.244}, "sites": [["Ca", "4c", 0.2385, 0.25, 0.1638], ["Co", "4c", 0.056, 0.25, 0.3883], ["Co", "4c", 0.0844, 0.25, 0.9024], ["O", "4c", 0.0804, 0.25, 0.5719], ["O", "4c", 0.3026, 0.25, 0.8453], ["O", "4c", 0.3862, 0.25, 0.5235], ["O", "4c", 0.4681, 0.25, 0.288]], "relaxed_in": "r²SCAN", "starting_structure": "a calculated one from the Materials Project"}, "values": {"host_band_gap_eV": 3.56, "stable_charges": null, "transition_levels": [{"charges": "0/-1", "above_valence_band_eV": null, "below_conduction_band_eV": null}], "formation_energy_with_fermi_level_at_valence_band_top_eV": {"0": null, "-1": 2.51}, "formation_energy_with_fermi_level_in_mid_gap_eV": 0.73, "growth_for_these_energies": {"favours_the_defect": "most", "chemical_potentials_from_elements_at_0_K_eV": {"Li": -2.77, "Ca": -4.88}, "in_equilibrium_with": ["solid Ca₂Co₅O₁₀ (structure by analogy)", "solid LiCoO₂ from the Materials Project"]}}, "ground_state": {"method": "r²SCAN", "program": "our DFT code", "energy_above_hull_meV_per_atom": 34, "magnetic_order": "none"}, "notes_on_the_results": {"notes": ["Aligned by the mean electrostatic potential, HSE06's valence-band top lies 1.53 eV below r²SCAN's, and its conduction-band bottom 0.79 eV above r²SCAN's, whose gap is 1.23 eV with the supercell's settings. Unless it is said below, a deep level stays put while those edges move, so its depth changes by that edge's shift.", "It isn't known whether the defect can turn positive.", "At a charge of −1, it has 8 O at 2.28 to 2.46 Å and 2 Co at 2.77 Å, where Ca had 8 O at 2.32 to 2.42 Å and 2 Co at 2.80 to 2.83 Å.", "At a charge of +1 it or the atoms near it can rearrange, but the best such structure that was found seems to miss being stable by 0.13 eV (which isn't settled) where it comes nearest: it has 4 O at 2.01 to 2.04 Å, where Ca had 8 O at 2.32 to 2.42 Å and 1 Co at 2.80 Å (of which 1 Co is now 3.42 Å away and 4 O are now 2.71 to 3.04 Å away), and lies 0.7 Å off the site.", "This method gives each carrier all of its band edge's move from r²SCAN to HSE06, or none of it, though a carrier may really take a part. Carriers in a wide orbital are given all of it, which raises the calculated state by 3.1 eV at a charge of +1, and may be too much. So the energy at a charge of +1 turns on that, and isn't settled. That leaves the list of stable charges and the level (0/−1) unsettled.", "These further numbers aren't settled. A state at a charge of 0 isn't counted, since a carrier might trap itself more deeply. If it is counted, then by r²SCAN's own states, at +1, 0 and −1, (0/−1) lies 1.76 eV above the valence-band top. At a charge of 0 the search for a trapped hole found one that is bound by 0.48 eV, but only 21% of it lies on its leading atom. The distortion that traps the hole costs 0.15 eV, so that its light would peak at 2.93 eV.", "At a charge of 0 no state was found that holds the hole tightly, but it may well trap itself on Co, so that charge's energy and levels aren't settled.", "These numbers aren't settled, and are only for information. The charges that came out stable are 0 and −1. With the Fermi level at the valence-band top, the formation energy came out at 2.43 eV at a charge of +1 and 2.30 eV or less at 0. A bound isn't a run's energy, but that of the next charge with a weakly bound carrier added.", "O₂ is taken as no richer than at 1000 K and 1 bar, and all else is at 0 K. With the Fermi level less than 1.05 eV below the conduction-band bottom its energy is below zero, so it would form until it had pushed the Fermi level back.", "The remaining notes are on the crystal's structure and ground state.", "The crystal lies 34 meV per atom above another structure of this formula, one from the Materials Project in space group Pmmn."]}, "run_times": {"this_property": ["Our DFT code, r²SCAN single point (28 atoms, 40 k-points): 13 s on 4 vCPUs (AMD EPYC).", "Our DFT code, HSE06 single point with band energies (28 atoms, 81 k-points, bands at 4 k-points): 5.1 min on 16 vCPUs (AMD EPYC).", "Our DFT code, r²SCAN single point with band energies (28 atoms, 108 k-points, bands at 4 k-points): 30 s on 4 vCPUs (AMD EPYC).", "Our DFT code, r²SCAN DFPT Γ-point phonons, permittivity and Born charges with their ground state (28 atoms, 108 k-points, further k-points of its own for the field's response): 1.9 min on 16 vCPUs (AMD EPYC).", "pydefect, finite-size charge corrections, 13 runs: 2 to 5 s each on 4 vCPUs (AMD EPYC), summing to 42 s.", "Its runs, timed or not, include those on the perfect crystal, and any on an element, but not those behind its hull of competing phases."]}}